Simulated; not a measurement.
{"formula": "Y3Sb2S", "space_group": "Immm", "property": "plasma frequency and Fermi velocity", "method": {"name": "r²SCAN+rVV10", "program": "The DFT code and BoltzTraP2 26.3.1", "known_error": "In our tests on 28 metals, its plasma frequencies missed the measured ones by 13% in the median and were mostly too high, most of all in the magnets Fe and FeSn, at 1.7 and 2.6 times the measured."}, "notes": ["BoltzTraP2 interpolated the bands from 221 irreducible k-points. The sums over the Fermi surface are at 300 K, without spin–orbit coupling. The plasma frequency is Drude's, unscreened. All electrons are taken to have one mean free path λ, which isn't calculated. Correlations that make electrons heavier are left out."], "structure": {"cell": {"a": 4.205, "b": 6.013, "c": 12.668}, "sites": [["Y", "2a", 0, 0, 0], ["Y", "4i", 0, 0, 0.3457], ["Sb", "4j", 0.5, 0, 0.1708], ["S", "2d", 0.5, 0, 0.5]], "relaxed_in": "r²SCAN+rVV10", "starting_structure": "a calculated one from the Alexandria database"}, "values": {"plasma_frequency_eV": 3.74, "rms_fermi_velocity_1e5_m_per_s": 7.05, "resistivity_times_mean_free_path_1e-16_ohm_m2": 25.5, "lowest_plasma_frequency_eV": 3.58, "highest_plasma_frequency_eV": 4.04, "resistivity_times_mean_free_path_along_best_axis_1e-16_ohm_m2": 23.5, "resistivity_times_mean_free_path_along_worst_axis_1e-16_ohm_m2": 27.4}, "ground_state": {"method": "r²SCAN+rVV10", "program": "dft", "energy_above_hull_meV_per_atom": 41, "magnetic_order": "none"}, "notes_on_the_results": {"notes": ["The plasma frequency is 4.04 eV along b, 3.58 along a and 3.58 along c, with a root mean square of 3.74. On their own k-mesh, these sums have 0.29 states per eV and atom at the Fermi level.", "The resistivity times λ is 23.5 × 10⁻¹⁶ Ω m² along b, 26.0 along c and 27.4 along a, with a harmonic mean of 25.5."]}, "run_times": {"this_property": ["r²SCAN+rVV10 single point with band energies (6 atoms, 320 k-points, bands at 93 k-points): 25 s on 4 vCPUs (Intel Xeon).", "r²SCAN+rVV10 single point with band energies, 2 runs (6 atoms, 320 k-points): 8 s (bands at 221 k-points) and 12 s (bands at 320 k-points) on 16 vCPUs (Intel Xeon).", "BoltzTraP2, band interpolation and Boltzmann transport, 2 runs (6 atoms, 4 bands): 5 s (93 irreducible k-points) and 6 s (221 irreducible k-points) on 4 vCPUs (AMD EPYC).", "Together these used 7.7 vCPU-minutes."]}}